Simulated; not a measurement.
{"formula": "TlRuF5", "space_group": "C2/c", "property": "effective masses", "method": {"name": "r²SCAN without spin–orbit coupling or phonons, as the bare bands' conductivity masses, averaged over each edge's carriers at 300 K", "program": "The DFT code and BoltzTraP2 26.3.1"}, "notes": ["A carrier's mass is the harmonic mean over directions.", "The distance to the next band is the least at one k-point, among the states within 0.1 eV of the edge.", "Spin–orbit coupling on its heavy atoms can change the masses markedly.", "The moments are held in their order, which a real crystal may have lost at 300 K. Another order, even of nearly the same energy, can halve or double a heavy mass.", "Values are capped at 50 mₑ. A heavier mass is only rough, and the interpolation's noise can make it far too light.", "The remaining notes are on the crystal's structure and ground state.", "The magnetic orders were compared without spin–orbit coupling, which is strong on Ru, and can change which is lowest.", "r²SCAN can choose the wrong magnetic order, or give one to a crystal that really has none."], "caution": "Some of these results are doubtful; see the notes after them.", "values": {"electron_mass_mₑ": 15, "electron_masses_by_direction_mₑ": {"along a": 9.1, "normal to the ab plane": 12, "along b": "over 50"}, "electron_density_of_states_mass_mₑ": 16, "effective_density_of_conduction_states_at_300_K_per_cm3": 1.6e+21, "distance_to_the_next_conduction_band_of_its_spin_eV": 0.0, "hole_mass_mₑ": 6.5, "hole_masses_by_direction_mₑ": {"along c": 3.1, "along b": 9.1, "normal to the bc plane": 44}, "hole_density_of_states_mass_mₑ": 9.8, "effective_density_of_valence_states_at_300_K_per_cm3": 7.7e+20, "distance_to_the_next_valence_band_of_its_spin_eV": 0.0}, "structure": {"cell": {"a": 7.913, "b": 7.737, "c": 7.468, "beta": 94.14}, "sites": [["Tl", "4e", 0, 0.5157, 0.25], ["Ru", "4a", 0, 0, 0], ["F", "4e", 0, -0.0895, 0.25], ["F", "8f", 0.0741, 0.2274, 0.0743], ["F", "8f", 0.2295, 0.061, 0.4936]], "relaxed_in": "r²SCAN", "starting_structure": "a calculated one from the Alexandria database"}, "ground_state": {"method": "r²SCAN", "program": "dft", "energy_above_hull_meV_per_atom": 12, "magnetic_order": "antiferromagnetic"}, "notes_on_the_results": {"notes": ["Electrons: 9.14 mₑ along a, 11.9 normal to the ab plane and 110 along b, with a harmonic mean of 14.8. Their density-of-states mass, with all bands and valleys, is 16.3 mₑ. At the edge's own wavevector, the next band of its spin lies 0.02 eV higher. Among the states within 0.1 eV of the edge, that vertical distance falls to zero.", "The gap of these bands, 0.66 eV, is well under HSE06's, 2.37, so their edges may be other states than the real ones, or have other shapes.", "The magnetic cell is twice as large as the crystal's primitive cell. That folds the bands, so the next band can be the same one, brought from another wavevector.", "The remaining notes are on the crystal's structure and ground state.", "The crystal's relaxation moved far from the starting structure.", "Against the structure on which the magnetic orders were first compared, the lowest one's relaxation strains the crystal by up to 2.1% and shifts atoms by up to 0.07 Å.", "Without a U, the gap in r²SCAN of a compound with moments on an open d shell can be several times too narrow."], "on_the_method": {"known_error": "We have no test on magnets or on bands as narrow as its electrons' and holes', whose masses depend strongly on the functional, and whose real carriers often hop as small polarons."}}, "run_times": {"this_property": ["r²SCAN single point with band energies, 5 runs (28 atoms, 96 k-points, spin-polarised): from 36 s (bands at 2 k-points) to 94 s (bands at 276 k-points) on 16 vCPUs, summing to 5.8 min.", "BoltzTraP2, band interpolation and Boltzmann transport (28 atoms, 12 bands, 280 irreducible k-points): 4 s on 4 vCPUs (AMD EPYC).", "Together these used 94 vCPU-minutes."]}}